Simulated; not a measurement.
{"material": "amorphous SiO₂/largely crystalline HfO₂ with an oxide layer of 50% Be and 50% Nb", "family": "dipole layers between amorphous silica and largely crystalline hafnia", "design": {"dopant": "Nb", "codopant": "Be", "share": 50}, "added_cations_1e14_per_cm2": {"Be": 3.63, "Nb": 3.63}, "method": "Learned potentials made this structure. NEP89 quenched the two films, and PET-MAD relaxed them, and then, with every mass set to 25 u, melted the middle of the stack at 5000 K, held it at 3200 K for 4.5 ps, cooled it to 1400 K in 9 ps and then to 100 K, and relaxed it. r²SCAN at 500 eV (PAW, Γ point, dipole correction) then relaxed it for up to 12 steps, towards 0.12 eV/Å. Atoms tagged 0 stayed where the potentials put them, and those tagged 2 moved as one body. The undoped stacks' and crystalline oxides' values were calculated beforehand in the DFT code, with the same PAW files. A threshold shift is the vacuum step of a blank, which is the same stack with a layer of HfO₂, less this stack's.", "check_against_measurements": "This method missed its check: for six elements, differences between mean shifts were 0.32 V off, where 0.25 was allowed and predicting no change gives 0.44. That supports a large change's direction, and not its size. The other quantities are unchecked. No measured shift was compared for Be. No measured shift was compared for Nb.", "limits": "There is no silicon channel, gate metal or fixed charge, and the layer was put at the interface by hand. The potentials have no explicit long-range electrostatics. PET-MAD's energies favour large dipoles more than r²SCAN's do, so it probably exaggerates differences between layers. The slab's free faces can set its gap. The melt's height is fixed by an assumed volume for each oxide, which the added thickness mostly repeats.", "note": "This is one small glass. Its step scatters from glass to glass by 0.6 to 1.2 V, depending on the layer, so only the mean of many is a prediction. A state's shares are as the DFT code divides it among the atoms, and another division would give other shares.", "zero_of_the_shifts": "The blank only adds HfO₂ to HfO₂, which should shift nothing, yet its vacuum step lies 0.26 ± 0.05 V from that of the stack with no layer, for an unknown cause. So the zero of these shifts is unsure by about that much, and those from the blank were mostly more negative than the measured ones. This layer's mean shift is negative from the blank and positive from the stack with no layer, so the calculation doesn't show which way it moves a threshold.", "threshold_shift_of_all_cells_V": {"mean": -0.103, "standard_error": 0.074, "cells": 126, "mean_from_the_stack_with_no_layer": 0.166}, "r2SCAN": {"vacuum_step_hafnia_less_silica_eV": -1.032, "slab_gap_eV": 3.356, "highest_filled_state_shares": {"O": 0.95, "Si": 0.0, "Hf": 0.05, "Nb": 0.0, "Be": 0.0}, "lowest_empty_state_shares": {"O": 0.34, "Si": 0.0, "Hf": 0.06, "Nb": 0.59, "Be": 0.0}, "threshold_shift_V": -0.351, "largest_force_left_eV_per_angstrom": 0.109, "dopants": {"Be": {"effective_coordination_number": 2.88, "oxygen_bond_angstrom": 1.555, "share_of_its_oxygens_on_Si": 0.5, "share_of_its_oxygens_on_Hf": 0.5}, "Nb": {"effective_coordination_number": 4.17, "oxygen_bond_angstrom": 1.882, "share_of_its_oxygens_on_Si": 0.12, "share_of_its_oxygens_on_Hf": 0.76}}, "Si_O_Si_bridges": 43, "oxygens_on_one_Si": 10, "O_O_bonds": 0}, "structure_from_the_learned_potentials": {"cell_angstrom": [10.5, 10.5, 29.0], "elements": "O O O O O O O O Si O Si O O O Si O Si O O Si O Si O O Si Si Si O O O Si O O O Si O Si O O O Si O O O O O O O O Si Si Si Si O Si O O O O Si O O Si O Si O Si O O O Si Si Hf O O Hf Hf O O O O Hf O O O O O Hf O Hf O O O O Hf O O Hf O Hf O Hf O O O O O O Hf O O O O Hf Hf Hf O Hf O O Hf O O O Hf O Hf O O O Hf Hf O O Hf O Hf O O O Hf O Hf O O O O O O O Nb O Be O O O O O Be Nb Be Nb Be O Nb O", "tags": "0010101011011011001010000001111001010101011010001010001011110011101010112121222212122121111211212112121222112222121121221121221221221121111212111111111111111111111111", "positions_angstrom": [[5.346, 7.885, 5.681], [6.791, 5.822, 6.082], [6.725, 2.389, 10.09], [0.037, 2.566, 6.897], [7.651, 9.072, 12.188], [3.437, 4.273, 8.316], [0.151, 8.242, 11.795], [1.665, 0.792, 5.929], [3.261, 7.708, 11.46], [8.532, 0.471, 10.57], [1.586, 2.216, 6.691], [7.213, 5.025, 10.006], [0.344, 10.043, 9.864], [2.336, 8.826, 7.427], [7.249, 0.873, 9.677], [9.918, 4.761, 9.904], [7.77, 0.373, 6.53], [4.191, 5.452, 6.058], [5.955, 5.363, 12.471], [1.474, 7.513, 7.904], [4.29, 7.892, 16.12], [8.383, 5.905, 6.351], [7.542, 0.557, 8.125], [5.347, 9.317, 7.878], [9.937, 8.491, 6.141], [5.214, 8.133, 8.992], [2.143, 9.734, 6.066], [0.474, 4.282, 12.272], [4.498, 7.581, 12.512], [3.905, 7.996, 9.973], [10.114, 0.644, 10.837], [5.153, 6.782, 8.077], [8.458, 3.424, 8.216], [1.81, 3.63, 10.075], [2.932, 2.97, 9.131], [5.472, 1.902, 12.475], [5.375, 6.476, 6.48], [7.844, 9.397, 14.89], [8.534, 5.994, 7.976], [2.541, 9.153, 11.88], [9.028, 3.075, 6.718], [0.331, 2.894, 14.915], [8.044, 6.664, 11.771], [8.937, 9.77, 6.231], [8.999, 8.176, 9.886], [9.098, 7.178, 5.604], [3.725, 9.862, 5.625], [1.899, 6.135, 7.124], [5.831, 0.247, 10.315], [8.52, 4.809, 9.087], [7.77, 8.059, 10.956], [2.922, 4.879, 6.885], [5.168, 9.394, 6.249], [10.449, 7.977, 7.596], [6.184, 1.8, 13.951], [0.84, 8.941, 5.362], [6.495, 8.061, 9.965], [10.311, 2.224, 10.69], [5.659, 0.552, 14.879], [0.365, 3.743, 10.741], [6.382, 10.398, 5.816], [2.355, 1.893, 8.078], [0.056, 8.435, 10.161], [4.031, 2.312, 10.15], [5.314, 6.548, 13.427], [8.192, 1.866, 6.022], [5.391, 1.763, 10.835], [2.261, 3.598, 6.093], [1.247, 7.505, 9.522], [8.988, 4.465, 5.867], [1.075, 9.361, 12.525], [7.343, 5.225, 11.612], [3.952, 2.39, 23.213], [3.929, 0.752, 19.766], [2.663, 4.143, 23.583], [3.126, 9.518, 19.594], [1.286, 4.142, 22.113], [0.164, 9.392, 21.816], [7.944, 5.885, 21.622], [7.938, 9.387, 21.622], [9.841, 7.725, 16.203], [3.948, 9.39, 23.213], [8.235, 4.034, 12.166], [5.417, 5.891, 21.815], [5.103, 7.64, 23.634], [10.076, 6.054, 18.712], [2.69, 9.39, 21.63], [7.07, 4.169, 16.389], [5.768, 5.419, 17.01], [9.205, 3.402, 13.744], [8.398, 4.347, 17.854], [7.908, 7.639, 23.574], [6.77, 0.692, 19.948], [1.837, 7.088, 16.636], [1.286, 7.643, 22.115], [9.5, 1.983, 18.767], [2.658, 0.64, 23.584], [6.603, 9.284, 19.008], [6.636, 2.428, 17.36], [3.954, 5.89, 23.211], [4.78, 8.602, 19.224], [6.537, 4.142, 22.108], [7.837, 0.108, 17.666], [10.349, 7.643, 23.638], [5.104, 4.141, 23.635], [2.66, 7.643, 23.586], [0.844, 6.07, 14.013], [9.248, 4.077, 20.201], [9.197, 9.39, 23.206], [2.694, 5.894, 21.629], [0.166, 2.392, 21.817], [5.413, 9.392, 21.818], [1.35, 2.358, 17.861], [9.199, 2.391, 23.206], [3.892, 6.075, 16.884], [10.445, 3.909, 18.707], [5.1, 0.641, 23.637], [0.632, 7.706, 18.258], [7.907, 0.643, 23.57], [10.347, 0.641, 23.634], [0.349, 0.53, 18.198], [5.191, 10.384, 17.341], [7.91, 4.143, 23.583], [7.184, 7.517, 19.852], [6.53, 0.642, 22.105], [7.941, 2.399, 21.622], [2.735, 2.312, 19.484], [0.169, 5.893, 21.822], [10.351, 4.14, 23.636], [1.383, 0.723, 19.978], [1.284, 0.642, 22.113], [9.198, 5.889, 23.208], [5.562, 3.097, 14.91], [0.296, 0.286, 12.308], [6.533, 7.642, 22.104], [1.829, 9.504, 18.033], [8.059, 5.675, 19.549], [7.787, 1.985, 13.984], [6.69, 4.187, 19.942], [2.692, 2.388, 21.631], [5.791, 9.013, 15.768], [5.414, 2.392, 21.817], [7.65, 2.433, 19.408], [7.01, 8.336, 17.184], [1.549, 4.039, 19.94], [2.578, 4.526, 16.381], [3.209, 1.52, 15.858], [10.227, 0.161, 16.291], [2.342, 6.417, 11.77], [8.361, 4.612, 14.955], [4.914, 1.608, 16.776], [4.129, 2.687, 18.06], [1.337, 5.594, 12.559], [3.384, 6.0, 18.741], [3.074, 3.47, 13.924], [1.736, 7.583, 19.975], [6.351, 7.598, 14.18], [9.775, 9.143, 18.454], [7.44, 8.622, 13.577], [0.837, 7.474, 15.122], [2.696, 6.246, 20.034], [8.768, 9.537, 16.548], [4.427, 4.104, 14.269], [4.511, 5.631, 14.512], [2.116, 3.026, 15.42], [1.168, 9.031, 14.124]]}, "structure_after_r2SCAN": {"cell_angstrom": [10.5, 10.5, 29.0], "elements": "O O O O O O O O Si O Si O O O Si O Si O O Si O Si O O Si Si Si O O O Si O O O Si O Si O O O Si O O O O O O O O Si Si Si Si O Si O O O O Si O O Si O Si O Si O O O Si Si Hf O O Hf Hf O O O O Hf O O O O O Hf O Hf O O O O Hf O O Hf O Hf O Hf O O O O O O Hf O O O O Hf Hf Hf O Hf O O Hf O O O Hf O Hf O O O Hf Hf O O Hf O Hf O O O Hf O Hf O O O O O O O Nb O Be O O O O O Be Nb Be Nb Be O Nb O", "tags": "0010101011011011001010000001111001010101011010001010001011110011101010112121222212122121111211212112121222112222121121221121221221221121111212111111111111111111111111", "positions_angstrom": [[5.346, 7.885, 5.681], [6.791, 5.822, 6.082], [6.736, 2.421, 10.03], [0.037, 2.566, 6.897], [7.685, 9.118, 12.111], [3.437, 4.273, 8.316], [0.167, 8.312, 11.766], [1.665, 0.792, 5.929], [3.28, 7.76, 11.444], [8.553, 0.512, 10.547], [1.586, 2.216, 6.691], [7.205, 5.05, 9.985], [0.357, 10.089, 9.82], [2.336, 8.826, 7.427], [7.263, 0.898, 9.667], [9.934, 4.795, 9.876], [7.77, 0.373, 6.53], [4.191, 5.452, 6.058], [5.989, 5.45, 12.436], [1.474, 7.513, 7.904], [4.361, 8.037, 16.01], [8.383, 5.905, 6.351], [7.542, 0.557, 8.125], [5.347, 9.317, 7.878], [9.937, 8.491, 6.141], [5.214, 8.133, 8.992], [2.143, 9.734, 6.066], [0.49, 4.334, 12.243], [4.521, 7.67, 12.492], [3.908, 8.022, 9.955], [10.133, 0.691, 10.8], [5.153, 6.782, 8.077], [8.458, 3.424, 8.216], [1.826, 3.64, 10.08], [2.932, 2.97, 9.131], [5.529, 2.015, 12.42], [5.375, 6.476, 6.48], [7.911, 9.527, 14.761], [8.534, 5.994, 7.976], [2.562, 9.212, 11.819], [9.028, 3.075, 6.718], [0.404, 3.052, 14.889], [8.111, 6.695, 11.72], [8.937, 9.77, 6.231], [9.018, 8.218, 9.837], [9.098, 7.178, 5.604], [3.725, 9.862, 5.625], [1.899, 6.135, 7.124], [5.857, 0.274, 10.328], [8.52, 4.809, 9.087], [7.799, 8.083, 10.909], [2.922, 4.879, 6.885], [5.168, 9.394, 6.249], [10.449, 7.977, 7.596], [6.265, 1.929, 13.88], [0.84, 8.941, 5.362], [6.507, 8.056, 9.944], [10.301, 2.275, 10.666], [5.739, 0.681, 14.791], [0.374, 3.782, 10.718], [6.382, 10.398, 5.816], [2.355, 1.893, 8.078], [0.069, 8.483, 10.129], [4.041, 2.317, 10.131], [5.367, 6.65, 13.389], [8.192, 1.866, 6.022], [5.418, 1.802, 10.797], [2.261, 3.598, 6.093], [1.252, 7.526, 9.519], [8.988, 4.465, 5.867], [1.109, 9.427, 12.481], [7.372, 5.275, 11.582], [4.08, 2.583, 23.053], [4.033, 0.946, 19.602], [2.791, 4.336, 23.423], [3.233, 9.715, 19.432], [1.415, 4.335, 21.953], [0.292, 9.586, 21.657], [8.072, 6.079, 21.463], [8.067, 9.58, 21.462], [9.915, 7.886, 16.113], [4.077, 9.583, 23.054], [8.259, 4.073, 12.106], [5.546, 6.084, 21.656], [5.231, 7.834, 23.474], [10.146, 6.258, 18.593], [2.818, 9.584, 21.471], [7.172, 4.335, 16.266], [5.909, 5.605, 16.903], [9.301, 3.503, 13.666], [8.521, 4.529, 17.697], [8.036, 7.832, 23.415], [6.897, 0.884, 19.797], [1.908, 7.217, 16.583], [1.414, 7.836, 21.955], [9.615, 2.161, 18.595], [2.786, 0.834, 23.425], [6.711, 9.472, 18.88], [6.749, 2.6, 17.238], [4.082, 6.083, 23.051], [4.89, 8.789, 19.11], [6.666, 4.335, 21.948], [7.882, 0.3, 17.467], [10.477, 7.836, 23.478], [5.233, 4.334, 23.476], [2.788, 7.836, 23.427], [0.885, 6.1, 14.0], [9.343, 4.249, 20.044], [9.325, 9.583, 23.046], [2.822, 6.087, 21.47], [0.295, 2.586, 21.657], [5.541, 9.586, 21.658], [1.48, 2.543, 17.666], [9.327, 2.585, 23.047], [4.012, 6.221, 16.788], [10.537, 4.1, 18.554], [5.228, 0.835, 23.478], [0.693, 7.915, 18.145], [8.035, 0.836, 23.411], [10.475, 0.835, 23.475], [0.471, 0.726, 18.024], [5.259, 10.537, 17.24], [8.038, 4.337, 23.424], [7.284, 7.705, 19.718], [6.658, 0.836, 21.946], [8.069, 2.593, 21.463], [2.85, 2.517, 19.331], [0.298, 6.087, 21.662], [10.48, 4.333, 23.477], [1.497, 0.929, 19.808], [1.412, 0.835, 21.953], [9.327, 6.083, 23.049], [5.64, 3.231, 14.818], [0.33, 0.348, 12.261], [6.661, 7.835, 21.945], [1.909, 9.681, 17.881], [8.156, 5.87, 19.396], [7.868, 2.096, 13.934], [6.798, 4.371, 19.783], [2.82, 2.582, 21.471], [5.86, 9.168, 15.679], [5.543, 2.586, 21.658], [7.781, 2.629, 19.271], [7.1, 8.506, 17.073], [1.638, 4.223, 19.778], [2.675, 4.69, 16.305], [3.319, 1.665, 15.777], [10.305, 0.352, 16.132], [2.372, 6.47, 11.766], [8.464, 4.754, 14.825], [5.026, 1.772, 16.673], [4.251, 2.903, 17.923], [1.382, 5.632, 12.558], [3.573, 6.153, 18.653], [3.118, 3.604, 13.867], [1.855, 7.762, 19.812], [6.42, 7.685, 14.116], [9.85, 9.376, 18.314], [7.488, 8.702, 13.511], [0.904, 7.547, 15.059], [2.83, 6.439, 19.898], [8.853, 9.726, 16.402], [4.488, 4.218, 14.173], [4.57, 5.736, 14.473], [2.186, 3.168, 15.397], [1.234, 9.11, 14.075]]}, "run_times": ["melt and quench of 2 cells with the learned potential PET-MAD, 64 runs (166 atoms): 3,505 to 8,430 s each on 4 vCPUs (AMD EPYC).", "r²SCAN relaxation, 128 runs (166 atoms): 115 to 928 s each on 16 vCPUs (AMD EPYC, Intel Xeon).", "HSE06 single point, 4 runs (166 atoms): 408 to 660 s each on 16 vCPUs (AMD EPYC, Intel Xeon)."]}